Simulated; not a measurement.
{"formula": "BaZnO2", "space_group": "Pna2_1", "property": "band gap", "method": {"name": "HSE06, without phonons or spin–orbit coupling, but for the values that name the coupling", "program": "dft", "known_error": "In our tests on 31 oxides and halides of Zn, Cd, Ga, In, Ge, Sn or Sb, HSE06's gap was nearly always narrower than the measured one, by 0.55 eV on average."}, "notes": ["HSE06's band edges were sought on its k-mesh, at points where the ground state's bands lie at or near their edges, and where its own levels pointed to a narrower gap. So a place that symmetry doesn't fix is usually taken from those bands, and is only rough.", "Coordinates of k are in the reciprocal axes of the conventional cell."], "caution": "The crystal's structure or ground state is in some doubt; see the notes after the results.", "structure": {"cell": {"a": 6.34, "b": 7.34, "c": 5.863}, "sites": [["Ba", "4a", 0.1419, 0.1114, 0], ["Zn", "4a", 0.0762, 0.633, 0.0057], ["O", "4a", 0.0027, 0.4168, 0.8245], ["O", "4a", 0.1166, 0.1587, 0.4446]], "relaxed_in": "r²SCAN", "starting_structure": "a calculated one from the Alexandria database"}, "values": {"band_gap_eV": 3.77, "gap_type": "indirect", "valence_top_at": "near k = (0.25, 0.5, 0.15)", "conduction_bottom_at": "Γ", "least_direct_gap_eV": 3.82, "least_direct_gap_at": "Γ", "band_gap_with_spin_orbit_eV": 3.76}, "ground_state": {"method": "r²SCAN", "program": "dft", "energy_above_hull_meV_per_atom": 79, "band_gap_eV": 2.72, "magnetic_order": "none"}, "notes_on_the_results": {"notes": ["The gap with spin–orbit coupling is HSE06's, less the 0.01 eV that the coupling takes from the gap in r²SCAN on this structure.", "The remaining notes are on the crystal's structure and ground state.", "The crystal lies 79 meV per atom above another structure of this formula, a measured one (COD 1540010) in space group P3_121."]}, "run_times": {"this_property": ["HSE06 single point with band energies (16 atoms, 36 k-points, bands at 7 k-points): 29 s on 16 vCPUs (AMD EPYC).", "r²SCAN+SOC single point with band energies (16 atoms, 36 k-points, with a search for the band edges over many further k-points): 74 s on 16 vCPUs (AMD EPYC).", "Together these used 27 vCPU-minutes.", "Of these, the runs added for a study of the band edges with spin–orbit coupling (methods run: r²SCAN+SOC) used 20 vCPU-minutes.", "A calculation may also rest on runs that weren't added for it."]}}